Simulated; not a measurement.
{"formula": "CaLa3Ni14", "space_group": "R3m", "property": "relaxed structure and formation energy", "method": {"name": "r²SCAN", "program": "dft", "known_error": "On magnetic metals in our tests, it missed measured formation enthalpies by 0.08 eV per atom and volumes by 2% on average. Its competing phases and elements may have used any of our builds. Put on one zero, their energies agreed within 0.13 meV per atom in nine of ten, but about one magnetic run in fifty ended in another state."}, "notes": ["A learned potential took the relaxation's first steps, and DFT finished it. No distortion of lower symmetry was looked for, except any that an order of spins or orbitals brings, so the crystal may be unstable against one.", "The hull is built from a list of measured and predicted phases of these elements, in the same method. Most of those were relaxed by a learned potential and then loosely by DFT, which in a few left the potential's cell as it was.", "In our tests the cohesive energies of 22 transition metals missed by 0.4 eV per atom on average, and a compound carries its elements' errors in proportion.", "The states at the Fermi level are averaged over about 0.1 eV.", "A label such as La1 counts that element's sites, in the structure's order.", "The formation energy is relative to fcc Ca, double hcp La and ferromagnetic fcc Ni.", "Our list of phases has no other structure of this formula, so none was compared."], "caution": "Some of these results are doubtful; see the notes after them.", "structure": {"cell": {"a": 4.987, "c": 36.322}, "sites": [["Ca", "3a", 0, 0, -0.0002], ["La", "3a", 0, 0, 0.0946], ["La", "3a", 0, 0, 0.1984], ["La", "3a", 0, 0, 0.2955], ["Ni", "3a", 0, 0, 0.4257], ["Ni", "3a", 0, 0, 0.5351], ["Ni", "3a", 0, 0, 0.6481], ["Ni", "3a", 0, 0, 0.7599], ["Ni", "3a", 0, 0, 0.8689], ["Ni", "9b", 0.1663, 0.8337, 0.5896], ["Ni", "9b", 0.1666, 0.8334, 0.4806], ["Ni", "9b", 0.1675, 0.8325, 0.372]], "relaxed_in": "r²SCAN", "before_relaxation": {"source": "a guess, made by putting other elements into another crystal's structure, and relaxing or resizing it with learned potentials", "space_group": "R3m", "cell": {"a": 4.99, "c": 36.231}, "sites": [["Ca", "3a", 0, 0, 0], ["La", "3a", 0, 0, 0.0949], ["La", "3a", 0, 0, 0.1983], ["La", "3a", 0, 0, 0.2954], ["Ni", "3a", 0, 0, 0.4256], ["Ni", "3a", 0, 0, 0.535], ["Ni", "3a", 0, 0, 0.6481], ["Ni", "3a", 0, 0, 0.7599], ["Ni", "3a", 0, 0, 0.8689], ["Ni", "9b", 0.1661, 0.8339, 0.5895], ["Ni", "9b", 0.1666, 0.8334, 0.4806], ["Ni", "9b", 0.1677, 0.8323, 0.3721]]}}, "values": {"formation_energy_eV_per_atom": -0.228, "energy_above_hull_meV_per_atom": 1, "cohesive_energy_eV_per_atom": 4.62, "band_gap_eV": 0.0, "states_at_fermi_level_per_eV_per_atom": 0.71, "unenhanced_sommerfeld_coefficient_mJ_per_K2_per_mol_of_atoms": 1.68, "density_g_per_cm3": 8.14, "volume_Å3_per_atom": 14.48, "magnetic_order": "ferromagnetic", "kind_of_order_is_decided_in_this_method": false, "net_moment_μB_per_formula_unit": 3.34, "dimensions_of_bonding": 3, "is_polar": true, "nearest_neighbours_Å": {"Ni–Ni": 2.43, "Ca–Ni": 2.87, "La–Ni": 2.87}, "neighbours": {"Ca": "12 Ni (6 at 2.87, 3 at 2.96 and 3 at 3.14 Å) and 4 La (3 at 3.19 and 1 at 3.44 Å)", "La1": "18 Ni (6 at 2.88, 6 at 3.14 and 6 at 3.22 Å), 1 Ca at 3.44 Å and 1 La at 3.77 Å", "La2": "18 Ni (6 at 2.88, 6 at 3.11 and 6 at 3.26 Å) and 2 La at 3.53 and 3.77 Å", "La3": "12 Ni (6 at 2.87, 3 at 2.96 and 3 at 3.13 Å), 3 Ca at 3.19 Å and 1 La at 3.53 Å", "Ni1, Ni2, Ni4 and Ni5": "9 Ni (6 at 2.43 to 2.46 and 3 at 2.88 Å) and 3 La at 2.88 Å", "Ni3": "6 Ni (3 at 2.52 and 3 at 2.57 Å), 3 Ca at 2.96 Å and 3 La at 2.96 Å [icosahedron]", "Ni6": "7 Ni at 2.43 to 2.57 Å, 4 La (2 at 2.87 and 2 at 3.26 Å) and 1 Ca at 3.14 Å [icosahedron]", "Ni7": "8 Ni at 2.43 to 2.50 Å and 4 La (2 at 3.11 and 2 at 3.14 Å) [icosahedron]", "Ni8": "7 Ni at 2.43 to 2.52 Å, 2 Ca at 2.87 Å and 3 La (1 at 3.13 and 2 at 3.22 Å) [icosahedron]"}, "lowest_mixture_of_other_formulas": [{"formula": "La5Ni19", "space_group": "R-3m", "share_of_atoms": 0.444, "formation_energy_eV_per_atom": -0.252, "structure_is_by_analogy": true}, {"formula": "LaNi5", "space_group": "P6/mmm", "share_of_atoms": 0.444, "formation_energy_eV_per_atom": -0.235, "structure_is_from": "the Materials Project"}, {"formula": "CaNi", "space_group": "R-3m", "share_of_atoms": 0.111, "formation_energy_eV_per_atom": -0.114, "structure_is_from": "Alexandria"}], "energy_above_that_mixture_meV_per_atom": 1}, "notes_on_the_results": {"notes": ["The relaxed crystal is itself among the listed phases, one built by analogy with a form of Pr₃MgNi₁₄.", "The magnetic order is undecided, since the lowest states are too close to rank with confidence. DFT often gives a metal weak moments that the real one lacks, so this one's may not be real."]}, "run_times": {"relaxation_and_ground_state": ["The learned potential PET-OMat, first guess at the structure, which DFT may not use (18 atoms): 6 s on 4 vCPUs (AMD EPYC).", "r²SCAN single point, 2 runs (18 atoms): 46 s (49 k-points, spin-polarised) and 74 s (242 k-points, light settings) on 4 vCPUs (Intel Xeon).", "r²SCAN single point, 17 runs: from 19 s (18 atoms, 242 k-points, spin-polarised, light settings) to 71 s (18 atoms, 400 k-points) on 16 vCPUs, summing to 9.8 min.", "r²SCAN relaxation, 2 runs (18 atoms, 4 steps): 23 s (169 k-points, spin-polarised) and 48 s (400 k-points) on 16 vCPUs (AMD EPYC).", "r²SCAN single point with band energies (18 atoms, 400 k-points, bands at 104 k-points, spin-polarised): 77 s on 16 vCPUs (AMD EPYC).", "Together these used 3.4 vCPU-hours."]}}